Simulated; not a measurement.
{"formula": "NaOsO3", "space_group": "Pnma", "property": "lattice thermal conductivity", "of": {"temperature_K": 300}, "method": {"name": "the phonons' Boltzmann equation with three-phonon, four-phonon and isotope scattering but none by spins, and wave-like tunnelling between branches, on forces from r²SCAN", "program": "The DFT code, phono3py 4.13 and FourPhonon 1.3, with our own scripts for the force constants", "known_error": "In our test of r²SCAN near 300 K on 44 crystals that are bonded in three dimensions, it lay typically 13% above single crystals' measured values and 50% above polycrystals', and one in ten was off by a factor of 2. None of those was a metal or a magnet, or held hydrogen."}, "notes": ["The crystal is taken as perfectly ordered, and any mixing of its elements on one kind of site, as in a solid solution, would usually lower the conductivity, and greatly if their masses differ widely.", "The conductivity is a mean over directions, for the perfect lattice as it is at 0 K, whether or not that survives to this temperature.", "The force constants were fitted to the forces in 70 randomly displaced supercells, with Born charges found by perturbation theory with PBEsol+U, on the crystal as relaxed in that, with a U of 2.5 eV on Os.", "The forces are those of the antiferromagnetic state that was calculated, at 0 K. Heat that the spins carry is left out, and so is their scattering of phonons. That scattering would lower the lattice's part, above all where the spins are disordered. In our test at 300 K, MnF₂, MnO and MnTe, and NiO and Fe₂O₃ with a U, came out at 0.7 to 1.4 times their measured conductivities, but Cr₂O₃ at 3.4 times.", "The strongest bonds set the cubic forces' share, which says little of a loosely held atom.", "The carriers' medians are weighted by the heat that each mode carries, and that of the free path needn't be the product of the other two. These medians follow whichever modes still carry the heat, so more scattering can raise them.", "Branches are counted from the lowest at each wavevector.", "The phonons' mesh has 315 wavevectors, and a listed mode's share of the heat is that of all its equivalent wavevectors together. The modes nearest Γ also stand for the longer waves that the mesh misses, so their shares, and those of the lowest frequencies, depend on the mesh.", "Tunnelling between branches is in the conductivity, and is left out of the shares of the heat and of the medians.", "An element's sites are numbered in the order in which the structure lists them.", "The heat capacity and the diffusivity too are the vibrations' alone.", "Wavevectors q are in the reciprocal axes of the conventional cell.", "The values leave out spin–orbit coupling.", "The remaining notes are on the crystal's structure and ground state.", "A real form can lie above another if it is made at high pressure or temperature. DFT can also misrank two forms, as r²SCAN puts rutile above anatase, and hcp Co above bcc.", "With spin–orbit coupling a gap in r²SCAN is usually too narrow, so it needn't be nearer the real one than the gap without.", "The magnetic orders were compared without spin–orbit coupling, which is strong on Os, and can change which is lowest.", "r²SCAN can choose the wrong magnetic order, or give one to a crystal that really has none."], "caution": "The crystal's structure or ground state is in some doubt; see the notes after the results.", "values": {"conductivity_W_per_m_K": 9.5, "conductivity_by_axis_W_per_m_K": {"a": 9.8, "b": 9.3, "c": 9.5}, "isotopically_pure_conductivity_W_per_m_K": 9.6, "conductivity_in_100_nm_grains_W_per_m_K": 6.9, "conductivity_by_axis_within_one_100_nm_grain_W_per_m_K": {"a": 7.0, "b": 6.8, "c": 6.9}, "frequency_below_which_heat_is_carried_in_100_nm_grains_cm-1": {"50%": 99, "90%": 256}, "percent_of_heat_by_the_lowest_three_branches_in_100_nm_grains": 59, "lattice_thermal_diffusivity_mm2_per_s": 3.2, "isochoric_heat_capacity_MJ_per_m3_K": 3.01, "heat_carriers": {"median_free_path_nm": 27, "median_speed_km_per_s": 3.0, "median_lifetime_ps": 8.4, "percent_of_heat_capacity_that_carries_half_the_heat": 1.9}, "frequency_below_which_heat_is_carried_cm-1": {"50%": 84, "90%": 218}, "percent_of_heat_by_frequency_cm-1": {"0 to 50": 22, "50 to 100": 40, "100 to 150": 22, "150 to 200": 5, "200 to 250": 4, "250 to 300": 3, "300 to 350": 1, "over 350": 4}, "percent_of_heat_by_branch": {"1": 30, "2": 20, "3": 19, "4": 6, "5": 5, "6": 3, "7 to 60": 18}, "modes_that_carry_the_most_heat": [{"branch": 1, "at": "q = (1/7, 0, 1/9)", "equivalent_wavevectors": 4, "frequency_cm-1": 33, "speed_km_per_s": 3.2, "lifetime_ps": 59, "percent_of_heat": 2.6}, {"branch": 3, "at": "q = (0, 0, 1/9)", "equivalent_wavevectors": 2, "frequency_cm-1": 41, "speed_km_per_s": 5.7, "lifetime_ps": 37, "percent_of_heat": 2.3}, {"branch": 1, "at": "q = (0, 1/5, 0)", "equivalent_wavevectors": 2, "frequency_cm-1": 26, "speed_km_per_s": 3.0, "lifetime_ps": 89, "percent_of_heat": 2.1}, {"branch": 1, "at": "q = (1/7, 1/5, 1/9)", "equivalent_wavevectors": 8, "frequency_cm-1": 43, "speed_km_per_s": 3.0, "lifetime_ps": 29, "percent_of_heat": 2.1}, {"branch": 1, "at": "q = (0, 0, 1/9)", "equivalent_wavevectors": 2, "frequency_cm-1": 21, "speed_km_per_s": 3.0, "lifetime_ps": 100, "percent_of_heat": 1.8}, {"branch": 3, "at": "q = (0, 1/5, 1/9)", "equivalent_wavevectors": 4, "frequency_cm-1": 66, "speed_km_per_s": 5.7, "lifetime_ps": 13, "percent_of_heat": 1.8}, {"branch": 3, "at": "q = (1/7, 0, 0)", "equivalent_wavevectors": 2, "frequency_cm-1": 53, "speed_km_per_s": 5.8, "lifetime_ps": 17, "percent_of_heat": 1.6}, {"branch": 3, "at": "q = (1/7, 1/5, 1/9)", "equivalent_wavevectors": 8, "frequency_cm-1": 85, "speed_km_per_s": 5.3, "lifetime_ps": 7.1, "percent_of_heat": 1.6}], "heat_capacity_weighted_anharmonic_linewidth_percent_of_frequency": 1.6, "cubic_forces_at_classical_thermal_displacements_percent_of_harmonic": 17, "four_phonon_percent_of_heat_carrying_phonons_scattering": 7, "tunnelling_percent_of_conductivity": 5}, "structure": {"cell": {"a": 5.376, "b": 7.562, "c": 5.314}, "sites": [["Na", "4c", 0.0387, 0.25, 0.491], ["Os", "4a", 0, 0, 0], ["O", "4c", 0.4869, 0.25, 0.5813], ["O", "8d", 0.2087, 0.5413, 0.7071]], "relaxed_in": "r²SCAN", "starting_structure": "a calculated one from the Materials Project"}, "ground_state": {"method": "r²SCAN", "program": "dft", "energy_above_hull_meV_per_atom": 7, "magnetic_order": "antiferromagnetic"}, "notes_on_the_results": {"notes": ["The conductivity would be 8% higher without four-phonon scattering, and unchanged in the relaxation-time approximation.", "Our own correction for the longest sound waves, which phono3py's mesh samples poorly, gives 11% of the conductivity.", "The grains' walls are taken to scatter every phonon. The conductivity in grains includes 0.49 W/(m K) of tunnelling, which was calculated again with the walls' scattering added to the modes' widths. The values by axis within one grain include tunnelling.", "Tunnelling isn't calculated again for the mean values without four-phonon scattering and with one isotope of each element, but is held at 0.49 W/(m K).", "By the fitted force constants, the lowest optical mode at Γ is 96 cm⁻¹, moving the atoms mostly along c, with 81% of its kinetic energy on Os and 15% on O (15% on O2); and the lowest mode of the waves that double the cell, at q = (0, 1/2, 0), is 63 cm⁻¹, moving the atoms mostly along c, with 75% of its kinetic energy on Os and 18% on O (13% on O2). A mode can be low because its atoms are heavy, so these shares needn't show which atom is held most loosely.", "A separate calculation of its harmonic spectrum, by frozen waves, found no imaginary mode at its own wavevectors.", "The remaining notes are on the crystal's structure and ground state.", "The crystal lies 7 meV per atom above another structure of this formula, one from our own calculations in space group P2_1/m.", "Without a U, the gap in r²SCAN of a compound with moments on an open d shell can be several times too narrow."]}, "run_times": {"this_property": ["Drawing of randomly displaced supercells: 2 s on 4 vCPUs (AMD EPYC).", "r²SCAN single point, 74 runs (spin-polarised): from 16 s (60 atoms, 9 k-points) to 72 s (100 atoms, 18 k-points) on 16 vCPUs (AMD EPYC), summing to 40 min.", "PBEsol+U single point (20 atoms, 54 k-points, spin-polarised): 16 s on 4 vCPUs (AMD EPYC).", "PBEsol+U single point, 2 runs (20 atoms, spin-polarised): 15 s (200 k-points) and 16 s (192 k-points) on 16 vCPUs (AMD EPYC).", "PBEsol+U relaxation (20 atoms, 96 k-points, spin-polarised, 5 steps): 15 s on 16 vCPUs (AMD EPYC).", "PBEsol+U single point with band energies, 3 runs (20 atoms, 200 k-points, spin-polarised): from 20 s (bands at 69 k-points) to 23 s (bands at 181 k-points) on 16 vCPUs (AMD EPYC), summing to 65 s.", "PBEsol+U DFPT permittivity and Born charges with their ground state (20 atoms, 200 k-points, further k-points of its own for the field's response, spin-polarised): 2.5 min on 16 vCPUs (AMD EPYC).", "phono3py and FourPhonon, phonon Boltzmann transport with three-phonon scattering and randomly sampled four-phonon processes, after a fit of force constants to given forces (20 atoms, 315 three-phonon q-points): 6.7 min on 16 vCPUs (AMD EPYC).", "Together these used 14 vCPU-hours."]}}